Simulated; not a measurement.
{"formula": "PdIrSe6", "space_group": "P-1", "property": "relaxed structure and formation energy", "method": {"name": "r²SCAN+rVV10", "program": "dft", "known_error": "On compounds with a large volume per atom in our tests, it missed measured formation enthalpies by 0.06 eV per atom and volumes by 1.7% on average. Its competing phases and elements may have used any of our builds. Put on one zero, their energies agreed within 0.13 meV per atom in nine of ten, but about one magnetic run in fifty ended in another state."}, "notes": ["A learned potential took the relaxation's first steps, and DFT finished it. No distortion of lower symmetry was looked for, except any that an order of spins or orbitals brings, so the crystal may be unstable against one.", "The values with spin–orbit coupling rest on a further run, with no atom moved and the spins started along c. All the others leave it out.", "The hull is built from a list of measured and predicted phases of these elements, in the same method. Most of those were relaxed by a learned potential and then loosely by DFT, which in a few left the potential's cell as it was.", "In our tests the cohesive energies of 22 transition metals missed by 0.4 eV per atom on average, and a compound carries its elements' errors in proportion.", "A label such as Se1 counts that element's sites, in the structure's order.", "The formation energy is relative to fcc Pd (ferromagnetic in r²SCAN+rVV10, unlike the real metal; the moments lower that metal by about 10 meV per Pd atom), fcc Ir and trigonal Se.", "Our list of phases has no other structure of this formula, so none was compared.", "Its gap is called direct or indirect in the zone of the magnetic cell, which is twice as large as the crystal's primitive cell and folds its bands.", "r²SCAN+rVV10 can choose the wrong magnetic order, or give one to a crystal that really has none."], "caution": "Some of these results are doubtful; see the notes after them.", "values": {"formation_energy_eV_per_atom": -0.248, "energy_above_hull_meV_per_atom": 40, "cohesive_energy_eV_per_atom": 3.78, "band_gap_eV": 0.19, "gap_is_direct": false, "least_direct_gap_eV": 0.41, "density_g_per_cm3": 6.94, "volume_Å3_per_atom": 23.1, "magnetic_order": "antiferromagnetic", "kind_of_order_is_decided_in_this_method": true, "net_moment_μB_per_formula_unit": 0.0, "formation_energy_with_spin_orbit_eV_per_atom": -0.246, "band_gap_with_spin_orbit_eV": 0.18, "dimensions_of_bonding": 3, "is_polar": false, "nearest_neighbours_Å": {"Se–Se": 2.31, "Pd–Se": 2.43, "Ir–Se": 2.46}, "neighbours": {"Pd": "4 Se (2 at 2.43 and 2 at 2.47 Å) [PdSe₄ square, angles 86 to 94°]", "Ir": "6 Se (2 at 2.46 and 4 at 2.48 Å) [IrSe₆ octahedron, angles 84 to 96°]", "Se1": "1 Se at 2.42 Å, 1 Pd at 2.43 Å and 1 Ir at 2.48 Å", "Se2": "1 Se at 2.39 Å, 1 Pd at 2.47 Å and 1 Ir at 2.48 Å", "Se3": "1 Se at 2.31 Å and 1 Ir at 2.46 Å (Se–Se–Ir 104°)"}, "lowest_mixture_of_other_formulas": [{"formula": "Ir3Se8", "space_group": "R-3", "share_of_atoms": 0.458, "formation_energy_eV_per_atom": -0.366, "structure_is_from": "the Materials Project"}, {"formula": "PdSe2", "space_group": "P-3m1", "share_of_atoms": 0.375, "formation_energy_eV_per_atom": -0.323, "structure_is_by_analogy": true}, {"formula": "Se", "share_of_atoms": 0.167}], "energy_above_that_mixture_meV_per_atom": 40}, "structure": {"cell": {"a": 5.903, "b": 5.888, "c": 5.911, "alpha": 100.33, "beta": 113.24, "gamma": 91.11}, "sites": [["Pd", "1a", 0, 0, 0], ["Ir", "1e", 0.5, 0.5, 0], ["Se", "2i", 0.0601, 0.3556, 0.8666], ["Se", "2i", 0.329, 0.8594, 0.8666], ["Se", "2i", 0.4416, 0.3426, 0.5634]], "relaxed_in": "r²SCAN+rVV10", "before_relaxation": {"source": "a calculated one from the Alexandria database", "space_group": "P-1", "cell": {"a": 5.949, "b": 5.992, "c": 6.059, "alpha": 99.24, "beta": 109.75, "gamma": 90.82}, "sites": [["Pd", "1a", 0, 0, 0], ["Ir", "1e", 0.5, 0.5, 0], ["Se", "2i", 0.0688, 0.3575, 0.8732], ["Se", "2i", 0.3387, 0.8609, 0.8744], ["Se", "2i", 0.4662, 0.3461, 0.5837]]}}, "notes_on_the_results": {"notes": ["Through its 4 Se, Pd shares corners with 4 Ir. Through its 6 Se, Ir shares corners with 4 Pd.", "The PdSe₂ in the mixture lies 9 meV per atom below a measured form, which is in space group Pbca (COD 1539273).", "Spin–orbit coupling changes the gap by at most a third, and on average narrows the direct gaps by under a third of the least one, so the bands are taken not to be inverted by it. Its band edges weren't searched for again with spin–orbit coupling, so its gap with that may be too wide.", "In r²SCAN+rVV10, a gap as narrow as this crystal's is often half the real one, or less."]}, "run_times": {"relaxation_and_ground_state": ["The learned potential PET-MAD, first guess at the structure, which DFT may not use (8 atoms): 12 s on 4 vCPUs (AMD EPYC).", "r²SCAN+rVV10 single point (8 atoms, 60 k-points, spin-polarised): 17 s on 4 vCPUs (AMD EPYC).", "r²SCAN+rVV10 single point, 27 runs: from 7 s (8 atoms, 180 k-points, light settings) to 1.9 min (16 atoms, 288 k-points, spin-polarised) on 16 vCPUs (AMD EPYC), summing to 13 min.", "r²SCAN+rVV10 relaxation, 3 runs (spin-polarised): from 36 s (8 atoms, 240 k-points, 7 steps) to 46 s (16 atoms, 60 k-points, 6 steps) on 16 vCPUs (AMD EPYC), summing to 2.1 min.", "r²SCAN+rVV10 single point with band energies, 4 runs (16 atoms, spin-polarised): from 17 s (36 k-points, bands at 15 k-points) to 2.2 min (288 k-points, bands at 194 k-points) on 16 vCPUs (AMD EPYC), summing to 5.4 min.", "r²SCAN+rVV10+SOC single point with band energies (16 atoms, 36 k-points, bands at 15 k-points): 53 s on 16 vCPUs (AMD EPYC).", "Together these used 5.7 vCPU-hours."]}}